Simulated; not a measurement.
{"formula": "K2LiP", "space_group": "Cmcm", "property": "band gap", "method": {"name": "HSE06, without phonons or spin–orbit coupling, but for the values that name the coupling", "program": "dft", "known_error": "In our tests on 150 semiconductors to which it gave 1 to 4 eV, HSE06 missed the measured gap by 0.3 eV on average, and was up to about 1 eV too narrow in ionic ones."}, "notes": ["Coordinates of k are in the reciprocal axes of the conventional cell."], "structure": {"cell": {"a": 9.815, "b": 7.86, "c": 5.806}, "sites": [["K", "8g", 0.1666, 0.3686, 0.25], ["Li", "4a", 0, 0, 0], ["P", "4c", 0, 0.7586, 0.25]], "relaxed_in": "r²SCAN+rVV10", "starting_structure": "a calculated one, made by putting other elements into a structure from the Materials Project or the Crystallography Open Database and relaxing it with the learned potential PET-OMat"}, "values": {"band_gap_eV": 1.61, "gap_type": "indirect", "valence_top_at": "zone-boundary point k = (1, 0, 0)", "conduction_bottom_at": "Γ", "least_direct_gap_eV": 1.87, "least_direct_gap_at": "Γ", "band_gap_with_spin_orbit_eV": 1.61}, "ground_state": {"method": "r²SCAN+rVV10", "program": "dft", "energy_above_hull_meV_per_atom": 0, "band_gap_eV": 1.39, "magnetic_order": "none"}, "notes_on_the_results": {"notes": ["Spin–orbit coupling doesn't change the gap in r²SCAN on this structure, and so is taken not to change HSE06's."]}, "run_times": {"this_property": ["HSE06 single point with band energies (8 atoms, 105 k-points, bands at 5 k-points): 9 s on 16 vCPUs (AMD EPYC).", "r²SCAN single point, 2 runs (8 atoms): 7 s (36 k-points) and 13 s (180 k-points) on 4 vCPUs (Intel Xeon).", "r²SCAN single point with band energies, 2 runs (8 atoms, 36 k-points): 6 s (bands at 8 k-points) and 14 s (bands at 70 k-points) on 4 vCPUs (Intel Xeon).", "r²SCAN+SOC single point with band energies (8 atoms, 36 k-points, with a search for the band edges over many further k-points): 18 s on 16 vCPUs (Intel Xeon).", "Together these used 9.9 vCPU-minutes.", "Of these, the runs added for a study of the band edges with spin–orbit coupling (methods run: r²SCAN, r²SCAN+SOC) used 7.5 vCPU-minutes.", "A calculation may also rest on runs that weren't added for it."]}}